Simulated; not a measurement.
{"formula": "Li2CaPaF8", "space_group": "I-4", "property": "Bader charges", "method": {"name": "r²SCAN, with Bader's analysis of the density", "program": "our DFT code", "known_error": "In our tests on over 100 crystals, our DFT code's and VASP's mean charges of an element differed by 0.01 e in the median, and by about 0.3 e at most, in perchlorates, where our DFT code's match a calculation with all the electrons."}, "notes": ["A Bader charge is not an oxidation state: in a salt it's usually smaller, and in an alloy it also counts how the atoms share the space.", "Our own script averages the atoms' charges, and gives any maximum of the density on a bond between two like atoms of a non-metal or metalloid to those atoms.", "The values leave out spin–orbit coupling.", "The remaining notes are on the crystal's structure and ground state.", "Few compounds of Pa have been made, so a missing competing phase is likelier than usual.", "A partly filled 5f shell has several states in r²SCAN, and a calculation can end in one that is up to 0.1 eV per atom above the lowest, with another gap and another ranking of the magnetic orders.", "r²SCAN puts the filled 5f levels of protactinium too high and the empty ones too low, so the real gap may be much wider than r²SCAN's, as it was by 1.5 to 2 eV in our tests of three dioxides.", "With spin–orbit coupling a gap in r²SCAN is usually too narrow, so it needn't be nearer the real one than the gap without.", "r²SCAN can choose the wrong magnetic order, or give one to a crystal that really has none."], "caution": "The crystal's structure or ground state is in some doubt; see the notes after the results.", "values": {"mean_charges_e": {"Li": 0.92, "Ca": 1.7, "Pa": 2.96, "F": -0.81}, "mean_basin_volumes_Å3": {"Li": 3.1, "Ca": 11.2, "Pa": 16.0, "F": 14.7}}, "structure": {"cell": {"a": 5.229, "c": 11.032}, "sites": [["Li", "2a", 0, 0, 0], ["Li", "2c", 0, 0.5, 0.25], ["Ca", "2b", 0, 0, 0.5], ["Pa", "2d", 0, 0.5, 0.75], ["F", "8g", 0.1575, 0.276, 0.9173], ["F", "8g", 0.1609, 0.7784, 0.3267]], "relaxed_in": "r²SCAN", "starting_structure": "a calculated one, made by putting other elements into a structure from the Materials Project or the Crystallography Open Database and relaxing it with the learned potential PET-OMat"}, "ground_state": {"method": "r²SCAN", "program": "our DFT code", "energy_above_hull_meV_per_atom": 0, "magnetic_order": "ferromagnetic", "kind_of_order_is_decided_in_this_method": false}, "notes_on_the_results": {"notes": ["The remaining notes are on the crystal's structure and ground state.", "The ground state's moments on protactinium are the spins alone, without the orbital moments that spin–orbit coupling brings. The real moments on protactinium, and their order, may be quite different, or they may vanish.", "The magnetic order is undecided, since the lowest states are too close to rank with confidence."]}, "run_times": {"this_property": ["Our DFT code, r²SCAN single point with Bader charges (12 atoms, 256 k-points, spin-polarised): 1.7 min on 4 vCPUs (Intel Xeon)."]}}